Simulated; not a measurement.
{"formula": "Rb2KZnCl5", "space_group": "I4/mcm", "property": "electric field gradients and quadrupole couplings", "method": {"name": "r²SCAN+rVV10", "program": "dft", "known_error": "In our tests on 74 crystals, 83 quadrupole couplings of various elements lay typically 10% from the measured ones, and within 25% four times in five, though small ones can be far off."}, "notes": ["The gradients are for atoms at rest. Vzz is the tensor's principal value of largest size. A coupling is the size of eQVzz/h, for the isotope's tabulated quadrupole moment Q (Stone, IAEA, INDC(NDS)-0833, 2021). A site's number counts its element's sites in the structure's order.", "The remaining notes are on the crystal's structure and ground state.", "The gap of a halide in r²SCAN+rVV10 is typically 25 to 35% too narrow, by our tests."], "values": {"sites": {"Rb": {"Vzz_1e21_V_per_m2": -4.41, "asymmetry": 0.14, "isotope": "87Rb", "quadrupole_coupling_size_MHz": 14.2, "highest_NQR_line_MHz": 7.14}, "K": {"Vzz_1e21_V_per_m2": -0.63, "asymmetry": 0.0, "isotope": "39K", "quadrupole_coupling_size_MHz": 0.921, "highest_NQR_line_MHz": 0.461}, "Zn": {"Vzz_1e21_V_per_m2": -0.69, "asymmetry": 0.0, "isotope": "67Zn", "quadrupole_coupling_size_MHz": 2.02, "highest_NQR_line_MHz": 0.607}, "Cl1": {"Vzz_1e21_V_per_m2": 1.32, "asymmetry": 0.0, "Vzz_axis": "along c (towards a neighbouring K)", "isotope": "35Cl", "quadrupole_coupling_size_MHz": 2.61, "highest_NQR_line_MHz": 1.3}, "Cl2": {"Vzz_1e21_V_per_m2": 9.66, "asymmetry": 0.08, "Vzz_axis": "towards a neighbouring Zn", "isotope": "35Cl", "quadrupole_coupling_size_MHz": 19.1, "highest_NQR_line_MHz": 9.56}}}, "structure": {"cell": {"a": 8.577, "c": 14.032}, "sites": [["Rb", "8h", 0.1575, 0.6575, 0], ["K", "4a", 0, 0, 0.25], ["Zn", "4b", 0, 0.5, 0.25], ["Cl", "4c", 0, 0, 0], ["Cl", "16l", 0.149, 0.649, 0.3457]], "relaxed_in": "r²SCAN+rVV10", "starting_structure": "a calculated one from the Alexandria database"}, "ground_state": {"method": "r²SCAN+rVV10", "program": "dft", "energy_above_hull_meV_per_atom": 20, "magnetic_order": "none"}, "notes_on_the_results": {"notes": ["By Löwdin's projections, Cl1's p orbital along the axis of Vzz holds 1.94 electrons, and the two across it 1.94 each on average; Cl2's p orbital along the axis of Vzz holds 1.82 electrons, and the two across it 1.95 each on average. These counts move charge from anions to cations, so they compare only between sites with like neighbours, and to about 0.03 electron. In our tests an imbalance of under 0.2 electron followed the gradient poorly."]}, "run_times": {"this_property": ["r²SCAN+rVV10 single point with electric field gradients (18 atoms, 75 k-points): 39 s on 4 vCPUs (Intel Xeon).", "r²SCAN+rVV10 single point (18 atoms, 75 k-points): 50 s on 4 vCPUs (Intel Xeon).", "Together these used 5.9 vCPU-minutes."]}}